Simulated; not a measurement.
{"formula": "SrLaAgSeS2", "space_group": "Cmcm", "property": "surface energy and band edges", "of": {"face": "(0 1 1)", "termination": "Ag, with S at 0.53 Å beneath it as cut"}, "method": {"name": "r²SCAN+rVV10 on a slab, with HSE06 for the band edges that are marked so", "program": "dft", "known_error": "In our tests on ten faces, ionisation energies were on average 0.4 eV off in HSE06 and 0.8 in r²SCAN, and up to 1.1 and 1.7 too low (MgO), and seven faces' affinities 0.3 and 0.4 eV off on average, and up to 0.9 and 1.2; the surface energy is untested."}, "notes": ["The band edges are the crystal's own, and leave out the face's states in the gap.", "The cut isn't flat, but goes round some atoms.", "The cut breaks 5.5 Sr–S (3.15 Å), 2.8 Ag–S (2.51 Å) and 2.8 La–Se (3.06 Å) bonds per nm², besides 5.5 Ag–La (3.47 Å) contacts, for the two new faces together.", "The slab is bare and stoichiometric. A learned potential (PET-OMat) chose its cut and starting positions, from which r²SCAN+rVV10 relaxed it, with its middle held. A reconstruction may have been missed.", "The remaining notes are on the crystal's structure and ground state.", "r²SCAN+rVV10 puts Cu's and Ag's filled d levels too high, so such a compound's gap is typically 0.6 to 1.1 eV too narrow, and can close."], "caution": "Some of these results are doubtful; see the notes after them.", "structure": {"cell": {"a": 4.162, "b": 13.539, "c": 11.029}, "sites": [["Ag", "4c", 0, 0.4778, 0.25], ["Sr", "4c", 0, 0.7649, 0.25], ["La", "4a", 0, 0, 0], ["Se", "4c", 0, 0.0979, 0.25], ["S", "8f", 0, 0.3621, 0.0721]], "relaxed_in": "r²SCAN+rVV10", "starting_structure": "a calculated one from the Open Quantum Materials Database", "slab": {"atoms": 60, "thickness_A": 21.4, "surface_cell": {"a": 4.16, "b": 17.46, "gamma": 90.0}}}, "values": {"surface_energy_J_per_m2": 0.61, "ionisation_energy_eV": 6.08, "electron_affinity_eV": 3.93, "ionisation_energy_hse06_eV": 6.39, "electron_affinity_hse06_eV": 3.78, "gap_at_face_eV": 1.21, "filled_surface_states_above_valence_top_eV": 0.93, "tensile_surface_stress_averaged_over_directions_N_per_m": 0.2, "outer_atoms_move_out_from_slab_middle_A": {"Ag": 0.01}}, "ground_state": {"method": "r²SCAN+rVV10", "program": "dft", "energy_above_hull_meV_per_atom": 67, "magnetic_order": "none"}, "notes_on_the_results": {"notes": ["Relaxed in a learned potential, the crystal itself gains a little by distorting, which may have lowered this surface energy by up to 0.05 J/m².", "The surface stress isn't converged with thickness: a thinner slab gives -0.3 N/m."]}, "run_times": {"this_property": ["The learned potential PET-OMat, first guess at the structure, which DFT may not use (12 atoms): 8 s on 4 vCPUs (Intel Xeon).", "The learned potential PET-OMat, screening and relaxations of candidate slabs, 3 runs (at most 128 atoms): from 30 s (1 face) to 9.8 min (15 faces) on 16 vCPUs, summing to 12 min.", "r²SCAN+rVV10 relaxation in a fixed cell, 6 runs (cell with vacuum): from 24 s (24 atoms, 8 k-points, 6 steps) to 50 s (60 atoms, 4 k-points, 8 steps) on 16 vCPUs, summing to 3.8 min.", "r²SCAN+rVV10 single point, 4 runs (10 k-points, cell with vacuum): from 13 s to 48 s (both of those: 36 atoms) on 16 vCPUs, summing to 2.0 min.", "r²SCAN+rVV10 single point, 8 runs: from 20 s (24 atoms, 3 k-points, cell with vacuum) to 1.8 min (24 atoms, 10 k-points, cell with vacuum) on 4 vCPUs, summing to 5.1 min.", "r²SCAN+rVV10 single point with band energies, 3 runs (10 k-points, bands at 21 k-points, cell with vacuum): from 48 s (36 atoms) to 1.8 min (48 atoms) on 16 vCPUs, summing to 4.3 min.", "r²SCAN+rVV10 single point with band energies, 2 runs (12 atoms, bands at 1 k-point): 8 s (24 k-points) and 11 s (48 k-points) on 4 vCPUs (AMD EPYC).", "HSE06 single point with band energies (12 atoms, 48 k-points, bands at 1 k-point): 43 s on 16 vCPUs (AMD EPYC).", "HSE06 single point, 3 runs (cell with vacuum): from 20 s (24 atoms, 3 k-points) to 56 s (36 atoms, 3 k-points) on 16 vCPUs (AMD EPYC), summing to 1.9 min.", "Together these used 6.8 vCPU-hours.", "These runs were for 3 cuts of its faces together."]}}